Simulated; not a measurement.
{"formula": "Cu4O3", "space_group": "I4_1/amd", "property": "relaxed structure and ground state", "method": {"name": "r²SCAN+D3", "program": "dft", "in_general": "The crystal is relaxed with density functional theory in a plane-wave PAW code, using r²SCAN+D3, with spin. That is r²SCAN, a meta-GGA functional, with the D3(BJ) correction for dispersion forces. DFT starts from a learned potential's guess (PET-MAD or PET-OMat) where that lies near the starting structure, and from the starting structure too where the guess goes far. A few collinear magnetic orders are tried wherever a moment survives, and the relaxation keeps the starting symmetry unless such an order lowers it. All this is at 0 K, for perfectly ordered crystals, without zero-point energy, spin–orbit coupling or a Hubbard U. D3 adds an attraction between pairs of atoms, whose strength goes by their elements and their numbers of neighbours. It is used with Becke–Johnson damping and without its three-body term. D4 has one, but its pair terms differ too, since they depend on charges and have other fitted numbers. In the binding between layers, chains or molecules, that difference outweighed the triples in about half of 38 crystals that we compared. For some elements the pairs' strength can change abruptly with the number of neighbours, which put steps of up to 75 meV per atom in the energies of their measured crystals as we scaled the cells. Such steps turned up with Cr, Mn, Fe, Co, Ni, Ge, Mo, Tc, Ru, Pd, In, Sn, W, Re, Tl and Pb, though seldom with some of them.", "caveats": ["r²SCAN binds monovalent Cu in oxides too weakly against divalent Cu and the metal, by about 0.1 eV for each Cu atom in our test against measurement. So it makes Cu₂O unstable against CuO and Cu, though the real one is stable."]}, "notes": ["r²SCAN binds monovalent Cu in oxides too weakly against divalent Cu and the metal, by about 0.1 eV for each Cu atom in our test against measurement. So it makes Cu₂O unstable against CuO and Cu, though the real one is stable."], "structure": {"origin_choice": 2, "cell": {"a": 5.76, "c": 9.844}, "sites": [["Cu", "8c", 0, 0, 0], ["Cu", "8d", 0, 0, 0.5], ["O", "4a", 0, 0.75, 0.125], ["O", "8e", 0, 0.25, 0.1362]], "relaxed_in": "r²SCAN+D3", "starting_structure": "a measured one from the Crystallography Open Database", "before_relaxation": {"space_group": "I4_1/amd", "origin_choice": 2, "cell": {"a": 5.837, "c": 9.932}, "sites": [["Cu", "8c", 0, 0, 0], ["Cu", "8d", 0, 0, 0.5], ["O", "4a", 0, 0.75, 0.125], ["O", "8e", 0, 0.25, 0.1327]]}}, "values": {"volume_Å3_per_atom": 11.66, "density_g_per_cm3": 6.15, "formation_energy_eV_per_atom": -0.616, "band_gap_eV": 0.62, "least_direct_gap_eV": 0.73, "magnetic_order": "antiferromagnetic", "net_spin_moment_μB_per_formula_unit": 0.0, "largest_atomic_spin_moment_μB": 0.57}, "measured": ["Measured at an unlisted temperature: a = 5.837 Å and c = 9.932 Å (O’Keeffe and Bovin, American Mineralogist 63, 180, 1978; COD 9000603). The relaxed volume is 3.5% smaller. In the measured cell, the relaxed fractional coordinates put every atom within 0.04 Å of its measured place."], "notes_on_the_results": {"notes": ["Relaxed Cu₄O₃: space group I4_1/amd, 14 atoms in the primitive cell, 11.66 Å³ per atom, 6.15 g/cm³", "Neighbours: Cu1 has 4 O (2 at 1.89 and 2 at 1.97 Å) and 4 Cu at 2.88 Å [CuO₄ square, angles 83 to 97°]. Cu2 has 2 O at 1.82 Å (180° apart) and 4 Cu at 2.88 Å. O1 has 4 Cu at 1.89 Å. O2 has 4 Cu (2 at 1.82 and 2 at 1.97 Å).", "Formation energy: −0.616 eV per atom, from fcc Cu (space group Fm-3m) and O₂ molecules.", "Magnetism: antiferromagnetic, with no net moment. Spins are opposed in half of the Cu1–Cu1 pairs at 2.88 Å and in 3/4 at 3.19 Å. The moments within atomic spheres, whose radii are about 0.4 of each atom's shortest bond and so grow with it, are Cu1 ±0.57; O2 ±0.15 and 0.00 μB.", "This is the lowest state found from nine collinear starts. On the structure relaxed from parallel spins, rougher runs with fewer k-points give the states these energies in meV per magnetic atom, by the share of Cu1–Cu1 pairs that are opposed: this order (half at 2.88 Å, 3/4 at 3.20 Å and half at 5.70 Å), −28; half at 2.88 Å, 1/4 at 3.20 Å and half at 5.70 Å, −23; all at 2.88 Å, half at 3.20 Å and all at 5.70 Å, −18.7; all at 2.88 Å, half at 3.20 Å and none at 5.70 Å, −15.4; parallel, 0. With each relaxed and with the full k-points, this state lies 31 meV per magnetic atom below parallel spins. The list leaves out further states, from −15.3 up. In the list, the state at 0 is a metal. The atoms that count as magnetic here are half of the Cu.", "This order strains the crystal by up to 0.5% and shifts atoms by up to 0.02 Å, which is averaged out in the structure above.", "Band gap (r²SCAN+D3): 0.62 eV, indirect. The least direct gap is 0.73 eV. That is in the zone of the magnetic cell, which is twice as large as the crystal's primitive cell and folds its bands."]}, "run_times": {"this_calculation": ["r²SCAN+D3 single point, 5 runs (14 atoms): from 6 s (200 k-points, light settings) to 13 s (200 k-points, spin-polarised, light settings) on 4 vCPUs (AMD EPYC), summing to 51 s.", "r²SCAN+D3 single point, 9 runs (spin-polarised): from 10 s (14 atoms, 200 k-points, light settings) to 40 s (28 atoms, 108 k-points, light settings) on 16 vCPUs, summing to 3.0 min.", "r²SCAN+D3 relaxation, 2 runs (spin-polarised): 13 s (14 atoms, 245 k-points, 5 steps) and 32 s (28 atoms, 60 k-points, 4 steps) on 16 vCPUs.", "r²SCAN+D3 single point with band energies, 3 runs (28 atoms, 128 k-points, spin-polarised): from 34 s (bands at 7 k-points) to 2.3 min (bands at 102 k-points) on 16 vCPUs, summing to 3.5 min.", "s-dftd3, D3 dispersion energies at several volumes (14 atoms): 2 s on 4 vCPUs (AMD EPYC).", "Together these used 2.0 vCPU-hours."]}}